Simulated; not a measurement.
{"formula": "K2CrO4", "space_group": "Pnma", "property": "the electronic and static permittivities, Born charges and optical vibrations at Γ", "method": {"name": "the dielectric response, starting from the crystal as relaxed in revPBE+D3", "program": "our DFT code", "run_in": "revPBE+D3", "as_run": ["Our DFT code calculated the response to a field and the vibrations at Γ by perturbation theory in revPBE+D3, for the relaxed crystal."], "by_quantity": ["birefringence: revPBE+D3, of the electrons alone, at long wavelengths; in size", "refractive index: revPBE+D3, of the electrons alone, at long wavelengths"], "in_general": "Perturbation theory gives the electronic permittivity and, except in most magnets, the Born charges. Where it can't take the ground state's functional, another stands in. Harmonic vibrations give the ions' part. Against measurements, r²SCAN's electronic permittivity was typically 5% off (HSE06's 2%), at worst 31% high or 66% low, and the top frequency 3%. Across 120 crystals, r²SCAN's static permittivity was typically 4% off below 20, and 21% above. Our DFT code gives the electrons' response and force constants. A repeat uses VASP. Our own scripts take slopes where runs give only forces or Berry phases, impose symmetry and sum rules, find the modes, and apply Gonze and Lee's formulas."}, "notes": ["Our DFT code calculated the response to a field and the vibrations at Γ by perturbation theory in revPBE+D3, for the relaxed crystal."], "values": {"electronic_permittivity": 2.7, "static_permittivity": 7.8, "refractive_index": 1.643, "birefringence": 0.016, "lowest_optical_vibration_at_Γ_in_cm⁻¹": 24, "highest_vibration_at_Γ_without_the_longitudinal_shift_in_cm⁻¹": 938, "highest_vibration_at_Γ_with_the_longitudinal_shift_in_cm⁻¹": 955}, "structure": {"cell": {"a": 7.726, "b": 5.965, "c": 10.5}, "sites": [["K", "4c", 0.0111, 0.25, 0.198], ["K", "4c", 0.3346, 0.25, 0.9151], ["Cr", "4c", 0.2712, 0.25, 0.5789], ["O", "4c", 0.1978, 0.25, 0.43], ["O", "4c", 0.4849, 0.25, 0.5802], ["O", "8d", 0.1973, 0.0235, 0.6524]], "relaxed_in": "revPBE+D3", "starting_structure": "a measured one from the Crystallography Open Database"}, "notes_on_the_results": {"notes": ["Electronic permittivity ε∞, with the ions held: 2.72 along a, 2.71 along b and 2.67 along c, with a mean of 2.70. Well below the gap and above the vibrations, the mean gives a refractive index of 1.643, and the birefringence is 0.016.", "Born charges in e, as means over directions: K1 +1.32, K2 +1.22 (principal values +1.09, +1.17 and +1.41), Cr +2.55, O1 −1.29 (principal values −2.43, −0.73 and −0.71), O2 −1.23 (principal values −2.52, −0.61 and −0.57), O3 −1.29 (principal values −2.49, −0.70 and −0.66).", "Static permittivity, with the ions free and the cell held: 5.82 along a, 9.69 along b and 7.96 along c, with a mean of 7.83. Of the 5.12 that the ions add to the mean, 1.05 comes from the vibration at 102 cm⁻¹ (kinetic energy 69% K and 21% O), 0.79 from that at 92 cm⁻¹ (75% K and 15% O) and 0.66 from that at 46 cm⁻¹ (93% O). The polar vibrations' mean frequency, weighted by what each adds and taken over inverse squares, is 86 cm⁻¹.", "Optical vibrations at Γ, without the longitudinal shift, run from 24 to 938 cm⁻¹, and number 81. The lowest one's kinetic energy is 59% O, 28% K and 13% Cr, and the highest one's 69% O and 31% Cr. With the field that a long polar wave brings, the highest frequency in any direction is 955 cm⁻¹."]}, "run_times": {"this_calculation": ["Our DFT code, revPBE+D3 DFPT Γ-point phonons, permittivity and Born charges with their ground state (28 atoms, 36 k-points, 144-point k-mesh for the field's response in a reduced basis): 17 min on 16 vCPUs (AMD EPYC)."]}}